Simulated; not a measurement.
{"formula": "Ta2O5", "space_group": "Pmmn", "property": "Seebeck coefficient against doping and temperature", "of": {"carriers": "holes"}, "method": {"name": "Boltzmann equation at a constant relaxation time, on r²SCAN's bands with spin–orbit coupling", "program": "The DFT code and BoltzTraP2 26.3.1", "known_error": "In our only tests with gaps over 1 eV in r²SCAN, on three oxides and TiCoSb, whose gaps reach 2.2 eV, it fell short of all 14 measured coefficients, typically by a third. Our checks add no k-points between the lines that a note describes, so a value can occasionally be off by several times what they show, above all where many bands cross near an edge, as in a supercell."}, "notes": ["Each mass is that of one parabolic band with as many holes and the same conductivity or Seebeck coefficient.", "While one sign of carrier conducts, the coefficient depends on how the relaxation time changes with energy, and not on its length. The second set of values has scattering in proportion to the density of states, which in doped crystals missed measurements by more, nearly always falling short, and sometimes had the wrong sign.", "Doping only moves the Fermi level in the static crystal's bands, which is crude at 10²¹ per cm³. Phonon drag and polarons are left out, and whether the crystal can be so doped or so heated isn't calculated.", "The remaining notes are on the crystal's structure and ground state.", "The gap in r²SCAN is typically 20 to 30% too narrow, by our tests."], "caution": "Some of these results are doubtful; see the notes after them.", "values": {"net_doping_per_cm3": [1e+18, 1e+19, 1e+20, 1e+21], "seebeck_coefficient_microvolt_per_K": {"300 K": [666, 468, 271, 102], "600 K": [751, 553, 356, 170], "900 K": [803, 604, 406, 215]}, "seebeck_coefficient_with_scattering_by_density_of_states_microvolt_per_K": {"300 K": [646, 448, 248, 59], "600 K": [708, 509, 311, 123], "900 K": [756, 557, 359, 170]}, "seebeck_coefficient_by_axis_microvolt_per_K": {"a": {"300 K": [663, 465, 268, 101], "600 K": [745, 547, 350, 163], "900 K": [792, 594, 396, 204]}, "b": {"300 K": [null, null, null, null], "600 K": [null, null, null, null], "900 K": [null, null, null, null]}, "c": {"300 K": [668, 469, 272, 102], "600 K": [754, 556, 359, 175], "900 K": [808, 610, 412, 221]}}, "conductivity_over_relaxation_time_1e18_per_ohm_m_s": {"300 K": [0.012, 0.12, 1.2, 11], "600 K": [0.011, 0.11, 1.1, 11], "900 K": [0.01, 0.1, 1.0, 10]}, "conductivity_over_relaxation_time_by_axis_1e18_per_ohm_m_s": {"a": {"300 K": [0.012, 0.12, 1.2, 11], "600 K": [0.011, 0.11, 1.1, 10], "900 K": [0.0096, 0.096, 0.96, 9.1]}, "b": {"300 K": [null, null, null, null], "600 K": [null, null, null, null], "900 K": [null, null, null, null]}, "c": {"300 K": [0.022, 0.22, 2.2, 22], "600 K": [0.022, 0.22, 2.1, 21], "900 K": [0.02, 0.2, 2.0, 20]}}, "fermi_level_below_the_valence_band_top_eV": {"300 K": [-0.15, -0.09, -0.02, 0.08], "600 K": [-0.34, -0.22, -0.09, 0.05], "900 K": [-0.55, -0.37, -0.19, 0.01]}, "conductivity_mass_in_electron_masses": {"300 K": [2.4, 2.4, 2.4, 2.5], "600 K": [2.5, 2.5, 2.5, 2.6], "900 K": [2.7, 2.7, 2.7, 2.8]}, "seebeck_mass_in_electron_masses": {"300 K": [3.8, 3.8, 3.7, 3.7], "600 K": [3.7, 3.7, 3.7, 3.7], "900 K": [3.7, 3.7, 3.6, 3.6]}, "highest_power_factor_over_relaxation_time_1e10_W_per_m_K2_s": {"300 K": 12, "600 K": 31, "900 K": 46}, "doping_at_that_power_factor_per_cm3": {"300 K": 6e+20, "600 K": 1e+21, "900 K": 1e+21}, "seebeck_coefficient_at_that_power_factor_microvolt_per_K": {"300 K": 135, "600 K": 170, "900 K": 215}, "gap_of_these_bands_eV": 2.85}, "structure": {"origin_choice": 2, "cell": {"a": 3.837, "b": 13.004, "c": 3.876}, "sites": [["Ta", "4e", 0.25, 0.1041, 0.0299], ["O", "2a", 0.25, 0.25, 0.0062], ["O", "4e", 0.25, 0.1008, 0.5095], ["O", "4e", 0.25, 0.5649, 0.9973]], "relaxed_in": "r²SCAN", "starting_structure": "a calculated one from the Materials Project"}, "ground_state": {"method": "r²SCAN", "program": "dft", "energy_above_hull_meV_per_atom": 14, "magnetic_order": "none"}, "notes_on_the_results": {"notes": ["The bands have a gap of 2.85 eV, against a gap of 2.86 eV without spin–orbit coupling.", "The sums count the calculated bands' states within 1.2 eV of the band edges, with BoltzTraP2's limit on the Fermi function's argument (fd._FD_XMAX) set to 60. For the second set, our script finds the mean squared velocity at each energy in bins of 0.005 meV, on up to eight randomly shifted k-meshes.", "BoltzTraP2 interpolated the bands from 927 k-points that symmetry leaves distinct, and misses further points near the edges by about 1 meV. The crystal's lattice planes lie up to 13.0 Å apart, so each k-point near a band edge was put on a line of 16 across the zone, at right angles to those planes. As a check, the sums were repeated with lines of half as many, and with a Fourier series that is smoother from one line to the next, each time with other random shifts. That changes the given tables of Seebeck coefficients and conductivities by 1% or less, with a coefficient's size taken as at least 86 μV/K and at most 500. Any that it changes by over 5%, or doesn't give, is null, as is an axis's coefficient wherever its conductivity is. So is any mass or power factor that rests on one, or itself changes by over 10%, or whose best doping isn't settled.", "The values without an axis are for grains of all orientations side by side. It can conduct under 5% as well along b as it does at best, so the coefficient there is of little use.", "The highest power factor is sought among the dopings of 10¹⁷ to 10²¹ per cm³ that give the coefficient the carriers' own sign, and leave the Fermi level within 0.5 eV of the gap. At 600 and 900 K it is still rising at one of those limits.", "The remaining notes are on the crystal's structure and ground state.", "The crystal lies 14 meV per atom above another structure of this formula, one built by analogy with a form of Nb₂O₅, in space group C2/c."]}, "run_times": {"this_property": ["r²SCAN+SOC single point with band energies, 6 runs (14 atoms, 50 k-points): from 14 s (bands at 48 k-points) to 3.4 min (bands at 223 k-points) on 16 vCPUs, summing to 5.8 min.", "BoltzTraP2, band interpolation and Boltzmann transport, 3 runs (14 atoms, 16 bands): from 23 s (497 irreducible k-points) to 39 s (927 irreducible k-points) on 4 vCPUs (AMD EPYC), summing to 95 s.", "Together these used 1.7 vCPU-hours."]}}